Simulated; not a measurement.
{"formula": "NH6AsO4", "space_group": "I-42d", "property": "relaxed structure and ground state", "method": {"name": "SCAN", "program": "VASP 6.6.1", "in_general": "The crystal is relaxed with density functional theory in VASP, a plane-wave PAW code, using SCAN, a meta-GGA functional, with spin. DFT starts from a learned potential's guess (PET-MAD or PET-OMat) where that lies near the starting structure, and from the starting structure too where the guess goes far. A few collinear magnetic orders are tried wherever a moment survives, and the relaxation keeps the starting symmetry unless such an order lowers it. All this is at 0 K, for perfectly ordered crystals, without zero-point energy, spin–orbit coupling, a Hubbard U or long-range dispersion forces. VASP gives the energies, forces and stresses, and our own optimiser moves the atoms and the cell, with the stress corrected for the finite cutoff.", "caveats": ["In the real crystal, the H of each of the shortest hydrogen bonds lies in one of two places at random. Here it lies midway between them."]}, "structure": {"cell": {"a": 7.571, "c": 7.735}, "sites": [["N", "4a", 0, 0, 0], ["H", "8d", 0.3446, 0.25, 0.125], ["H", "16e", 0.0193, 0.6107, 0.3251], ["As", "4b", 0, 0, 0.5], ["O", "16e", 0.0913, 0.6609, 0.8726]], "relaxed_in": "SCAN", "starting_structure": "a calculated one from the Materials Project", "before_relaxation": {"space_group": "I-42d", "cell": {"a": 7.633, "c": 8.01}, "sites": [["N", "4a", 0, 0, 0], ["H", "8d", 0.3428, 0.25, 0.125], ["H", "16e", 0.0155, 0.6114, 0.323], ["As", "4b", 0, 0, 0.5], ["O", "16e", 0.0913, 0.6644, 0.8693]]}}, "values": {"volume_Å3_per_atom": 9.24, "density_g_per_cm3": 2.38, "formation_energy_eV_per_atom": -0.939, "band_gap_eV": 4.96, "least_direct_gap_eV": 5.06, "magnetic_order": "none"}, "notes_on_the_results": {"notes": ["Relaxed NH₆AsO₄: space group I-42d, 24 atoms in the primitive cell, 9.24 Å³ per atom, 2.38 g/cm³", "Neighbours: N has 4 H at 1.03 Å. H1 has 2 O at 1.20 Å (176° apart). H2 has 1 N at 1.03 Å, and faces 1 O at 1.86 Å (N–H···O 157°). As has 4 O at 1.69 Å [AsO₄ tetrahedron]. O has 1 H at 1.20 Å and 1 As at 1.69 Å.", "Formation energy: −0.939 eV per atom, from N₂ molecules, H₂ molecules, grey As (space group R-3m) and O₂ molecules.", "Magnetism: no moments survive from a start with parallel spins.", "Band gap (SCAN): 4.96 eV, indirect, from a point near k = (0.38, 0.38, 0.01) to Γ. The least direct gap is 5.06 eV, at Γ. Here k is in the reciprocal axes of the conventional cell."]}, "run_times": {"this_calculation": ["VASP, SCAN single point (24 atoms, 3×3×3 k-mesh, spin-polarised, light settings): 4.0 min on 4 vCPUs (AMD EPYC).", "The learned potential PET-OMat, finite-difference Hessian to precondition DFT's relaxation, 2 runs (24 atoms): 8 to 15 s each on 4 vCPUs (Intel Xeon).", "VASP, SCAN relaxation, 2 runs (24 atoms): 6.8 min (3×3×3 k-mesh, 4 steps) and 6.8 min (5×5×5 k-mesh, 3 steps) on 16 vCPUs (AMD EPYC).", "VASP, SCAN single point with band energies (24 atoms, 45 k-points, bands at 51 k-points): 6.1 min on 16 vCPUs (AMD EPYC).", "Together these used 5.5 vCPU-hours."]}}